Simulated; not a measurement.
{"formula": "V3PN", "space_group": "Cmcm", "property": "vacancy", "of": {"defect": "V vacancy", "site": ["V", "8f", 0, 0.3654, 0.0508], "charge": 0}, "method": {"name": "r²SCAN supercell, relaxed in a fixed cell", "program": "dft", "known_error": "In 25 pure metals the vacancy's energy was 0.3 eV from the measured one on average and up to 1.1 eV off; no alloy or metallic compound was checked, and of magnetic compounds only two oxides, whose O vacancies were 0.3 and 0.9 eV too high."}, "notes": ["It is in a supercell of 60 atoms that repeats every 9.3 Å.", "In the compound the chemical potential of V is at most its element's, and wherever it is lower, the vacancy costs less by as much.", "An element's sites are numbered in the order in which the structure lists them."], "structure": {"cell": {"a": 3.1, "b": 9.652, "c": 7.338}, "sites": [["V", "4c", 0, 0.0661, 0.25], ["V", "8f", 0, 0.3654, 0.0508], ["P", "4c", 0, 0.748, 0.25], ["N", "4a", 0, 0, 0]], "relaxed_in": "r²SCAN", "starting_structure": "a calculated one from the Materials Project"}, "values": {"formation_energy_with_its_atom_put_in_its_element_eV": 1.65, "the_same_with_no_atom_moved_eV": 2.09, "element_as": "bcc V (space group Im-3m)", "change_of_net_moment_muB": 0.0}, "ground_state": {"method": "r²SCAN", "program": "dft", "energy_above_hull_meV_per_atom": 17, "magnetic_order": "none"}, "notes_on_the_results": {"notes": ["Of the sites that DFT relaxed, the cheapest is V2.", "Relaxing moves the nearest atoms: 2 N by 0.07 Å outwards; 3 P by between 0.15 Å inwards and 0.05 Å outwards.", "The vacancy is set against the supercell relaxed without it, which lies 0.02 eV above the undistorted crystal. A learned potential (PET-OMat) gave DFT its first guesses, and found no other low minimum by pushing the atoms around this vacancy. From the undistorted crystal, DFT reached the same energy. Also relaxed: V1, 0.11 eV higher (its largest move is P's 0.15 Å)."]}, "run_times": {"this_property": ["The learned potential PET-OMat, relaxations of a supercell with a vacancy (59 atoms, 2 defect positions): 24 s on 16 vCPUs (Intel Xeon).", "r²SCAN relaxation in a fixed cell, 4 runs (3×3×3 k-mesh): from 37 s (59 atoms, 6 steps) to 3.5 min (59 atoms, 9 steps) on 16 vCPUs, summing to 6.0 min.", "r²SCAN single point, 12 runs: from 27 s (59 atoms, 3×3×3 k-mesh) to 2.6 min (59 atoms, 3×3×3 k-mesh, spin-polarised) on 16 vCPUs, summing to 16 min.", "r²SCAN single point (10 atoms, 162 k-points): 9 s on 4 vCPUs (AMD EPYC).", "Together these used 6.1 vCPU-hours.", "Its runs, timed or not, include those on the perfect crystal, but not any shared ones behind its element's energy."]}}